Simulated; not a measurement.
{"material": "amorphous Al₀.₇Nd₀.₃O₁.₅ on monolayer WS₂", "family": "amorphous insulators on monolayer channels", "design": {"channel": "WS2", "host": "Al", "guest": "Nd", "share": 0.3, "nitrogen": 0}, "what": "one periodic stack of amorphous Al₀.₇Nd₀.₃O₁.₅ and monolayer WS₂, with two interfaces", "formula": "Al35Nd15W12H8O79S24", "method": "A stack is periodic, with one perfect trigonal prismatic sheet of 12 formula units between the two faces of a film of the insulator. The film was melted and quenched alone by the learned potential PET-MAD, with every mass set to 25 u, and four hydrogens on each face, which extra anions balance (two H₂O in an oxide). Restraints kept it within 21 Å, the anions apart, and each hydrogen on an anion near its face. That potential, with D3's dispersion, laid the sheet on the film and set the stack's height. Then r²SCAN+rVV10 relaxed its atoms for up to about eight steps at Γ, and r²SCAN at one other k-point lined up the sheet and the film's middle by the potentials at their atoms. The insulator's edges are medians over 6 cells of the glass alone, which PET-MAD quenched and r²SCAN relaxed. They are from PBE0 with 1/ε∞ of exact exchange, in one snapshot of PET-MAD's zero-point and 300 K vibrations. The sheet is cut from the 2H crystal, as r²SCAN+rVV10 relaxes that. Its edges are the free sheet's in HSE06, each moved as spin–orbit coupling moves r²SCAN's. The code is our DFT code, but for the crystal, the spin–orbit shifts and the glass's ε∞, which are VASP's.", "check_against_measurements": {"summary": "This method failed its check, against 20 barriers for holes by photoemission on MoS₂ and WS₂ of one or more layers. A change of insulator was 1.31 eV off (root mean square), where 0.5 was allowed and predicting no change gives 1.28. The values were 1.0 eV off, and the worst, one each of TiO₂ and ZnO, 2.5 eV. Three changes of channel on silica were 0.95 eV off, against 0.57. Six conduction edges by internal photoemission were from 0.4 eV too low to 1.4 eV too high. These figures are from before hydrogen was tethered to the anions in the melt. The channel's gap, which the barrier for electrons subtracts, is unchecked, as are the density, the permittivity and the bonds.", "properties": {}}, "known_limit": "Where our DFT code holds a lanthanide's 4f shell in the core, it uses pslibrary's PAW files with an added f projector. That projector was set by agreement with VASP, so a repeat in VASP isn't wholly independent.", "caveats": ["The barriers rest on the dipoles of the film's faces, which the potential and the assumed amount of hydrogen set, and the standard errors leave that out. The potential feels no long-range field, and nothing keeps a film unpolarised. So a stack's barriers are for the film's middle, between faces whose own can differ by 2 eV. An insulator that is grown on a sheet may meet it quite differently, and its screening of the sheet's gap isn't included.", "A stack has a gap if r²SCAN gives it over 0.3 eV at its one k-point. The others are averaged in, and the mean is unsound if they are the majority.", "The learned potential treated Nd as La. DFT has Nd with its 4f shell in the core, so the edges leave out any 4f levels.", "By our own rule, a cell is partly crystallised if its cations' strongest Bragg peak is over half a perfect crystal's. Glassy ones have 0.15 to 0.4 of it, and some lie between.", "The hybrid's gaps of these glasses can miss those of real films by about 2 eV either way. Silica's is 9.9 eV against a measured 8.9 (Afanas'ev and Stesmans, 2000).", "The quick quench leaves defects in some films, such as molecules of water, or silicon with under four anions."], "against_photoemission": "This very pair wasn't compared. In the check's Al₂O₃ on monolayer WS₂, the barrier for holes is 0.32 eV above one group's measured value. This design may miss by another amount.", "this_stack": {"electron_barrier_ev": 1.94, "hole_barrier_ev": 2.31, "r2scan_gap_at_one_k_point_ev": 2.289}, "mean_of_all_stacks": {"electron_barrier_ev": 2.487, "hole_barrier_ev": 1.757, "percent_with_a_gap": 100.0}, "partly_crystallised": false, "strongest_bragg_peak_of_the_cations": 0.185, "closest_pair_across_without_hydrogen": {"atoms": "S–O", "angstrom": 2.83}, "hydrogens_on_no_anion": 0, "oxygens_with_two_or_more_hydrogens": 0, "quench_ps": 14.4, "structure_from_learned_potential": {"lattice_angstrom": [[10.97, 0.0, 0.0], [-5.485, 9.5, 0.0], [0.0, 0.0, 26.105]], "sites_fractional": [["W", 0.1603, 0.6482, 0.0484], ["S", 0.8255, 0.316, 0.9866], ["S", 0.8259, 0.3141, 0.1053], ["W", 0.3264, 0.9819, 0.0485], ["S", 0.9943, 0.6494, 0.9895], ["S", 0.9908, 0.6475, 0.107], ["W", 0.1588, 0.148, 0.0483], ["S", 0.8253, 0.813, 0.9879], ["S", 0.8256, 0.8166, 0.1077], ["W", 0.326, 0.482, 0.048], ["S", 0.9944, 0.148, 0.9866], ["S", 0.991, 0.1491, 0.1067], ["W", 0.4925, 0.8151, 0.048], ["S", 0.1613, 0.4838, 0.9875], ["S", 0.1573, 0.4793, 0.1073], ["W", 0.4917, 0.314, 0.0487], ["S", 0.1601, 0.9814, 0.9889], ["S", 0.159, 0.9817, 0.1082], ["W", 0.6586, 0.6487, 0.0485], ["S", 0.3261, 0.3144, 0.9887], ["S", 0.3253, 0.3155, 0.1084], ["W", 0.8258, 0.9817, 0.0468], ["S", 0.4928, 0.6488, 0.9887], ["S", 0.4919, 0.6486, 0.1083], ["W", 0.6587, 0.1479, 0.0467], ["S", 0.325, 0.8152, 0.9883], ["S", 0.3256, 0.8148, 0.1082], ["W", 0.8242, 0.4805, 0.0472], ["S", 0.4905, 0.1483, 0.9882], ["S", 0.4941, 0.1487, 0.1081], ["W", 0.9921, 0.8163, 0.0484], ["S", 0.6554, 0.4803, 0.989], ["S", 0.6601, 0.4821, 0.108], ["W", 0.9927, 0.3149, 0.0462], ["S", 0.6579, 0.9804, 0.9871], ["S", 0.6603, 0.9831, 0.107], ["O", 0.769, 0.2049, 0.7519], ["Al", 0.1486, 0.4788, 0.3542], ["O", 0.4578, 0.6639, 0.801], ["O", 0.0752, 0.0609, 0.296], ["Al", 0.6987, 0.0655, 0.7959], ["O", 0.1295, 0.5802, 0.7281], ["Al", 0.6112, 0.7434, 0.7651], ["Al", 0.7291, 0.4538, 0.8478], ["O", 0.4667, 0.0865, 0.4431], ["O", 0.3288, 0.1932, 0.5769], ["Al", 0.4464, 0.7658, 0.39], ["Al", 0.0682, 0.3568, 0.5423], ["Al", 0.1057, 0.6831, 0.2763], ["Nd", 0.8026, 0.0472, 0.5822], ["O", 0.8888, 0.9553, 0.4453], ["O", 0.4661, 0.4588, 0.5259], ["Nd", 0.9177, 0.9762, 0.7215], ["Al", 0.1514, 0.1027, 0.5524], ["Nd", 0.7272, 0.5762, 0.5265], ["O", 0.7817, 0.4251, 0.4705], ["Al", 0.022, 0.4193, 0.2368], ["Al", 0.4642, 0.1, 0.846], ["O", 0.1091, 0.5981, 0.2117], ["O", 0.074, 0.5332, 0.4015], ["O", 0.1771, 0.2774, 0.5365], ["Al", 0.7844, 0.5855, 0.3062], ["O", 0.8726, 0.4918, 0.8078], ["O", 0.3062, 0.2763, 0.4025], ["O", 0.6644, 0.7486, 0.5053], ["O", 0.5489, 0.0851, 0.2606], ["O", 0.8552, 0.4372, 0.5653], ["O", 0.9677, 0.8222, 0.6732], ["Al", 0.7148, 0.8559, 0.3291], ["Al", 0.4966, 0.3409, 0.7766], ["Al", 0.0199, 0.8897, 0.326], ["O", 0.0264, 0.7647, 0.4428], ["O", 0.8288, 0.7842, 0.3238], ["Nd", 0.9358, 0.6507, 0.7366], ["O", 0.2083, 0.3642, 0.8128], ["O", 0.3806, 0.3658, 0.7357], ["O", 0.3988, 0.739, 0.453], ["Al", 0.0392, 0.9344, 0.4432], ["O", 0.173, 0.5413, 0.5486], ["Nd", 0.5523, 0.5258, 0.6791], ["O", 0.1878, 0.8876, 0.5967], ["Al", 0.3236, 0.5365, 0.8402], ["O", 0.5235, 0.724, 0.7031], ["Nd", 0.879, 0.1693, 0.4146], ["O", 0.9275, 0.276, 0.4974], ["O", 0.8536, 0.3662, 0.212], ["O", 0.5753, 0.4039, 0.4134], ["O", 0.5542, 0.863, 0.5979], ["O", 0.324, 0.3132, 0.3114], ["O", 0.8306, 0.5846, 0.8933], ["O", 0.4477, 0.924, 0.6853], ["O", 0.129, 0.7952, 0.7853], ["Al", 0.7346, 0.405, 0.4064], ["Al", 0.5325, 0.11, 0.3811], ["Al", 0.7624, 0.4004, 0.6217], ["Al", 0.1866, 0.184, 0.3512], ["O", 0.4838, 0.2074, 0.3389], ["Nd", 0.1205, 0.4593, 0.6562], ["O", 0.6173, 0.3602, 0.7283], ["O", 0.3831, 0.5393, 0.2423], ["O", 0.5813, 0.5063, 0.3123], ["O", 0.6383, 0.1607, 0.533], ["O", 0.6378, 0.2612, 0.8678], ["O", 0.0151, 0.2606, 0.243], ["Al", 0.716, 0.2851, 0.7073], ["O", 0.8683, 0.4423, 0.6784], ["Al", 0.3845, 0.6628, 0.2818], ["Al", 0.016, 0.854, 0.6099], ["Al", 0.4381, 0.4312, 0.2662], ["O", 0.7155, 0.2369, 0.3888], ["O", 0.2029, 0.6004, 0.8405], ["O", 0.8418, 0.5549, 0.3689], ["Al", 0.795, 0.3167, 0.516], ["Al", 0.5705, 0.8741, 0.666], ["Al", 0.5319, 0.0177, 0.4901], ["O", 0.3487, 0.4691, 0.623], ["O", 0.5608, 0.8154, 0.29], ["O", 0.758, 0.9857, 0.6645], ["O", 0.3971, 0.183, 0.808], ["O", 0.9778, 0.2752, 0.5995], ["Nd", 0.1839, 0.1171, 0.8601], ["Al", 0.9801, 0.1531, 0.2937], ["Nd", 0.1015, 0.7623, 0.8726], ["O", 0.5237, 0.0019, 0.8127], ["Nd", 0.0101, 0.3923, 0.7929], ["O", 0.9366, 0.7358, 0.5587], ["O", 0.311, 0.7771, 0.2727], ["O", 0.157, 0.0275, 0.4936], ["O", 0.3356, 0.6128, 0.349], ["O", 0.8249, 0.161, 0.8467], ["O", 0.4803, 0.3117, 0.2313], ["O", 0.6656, 0.4874, 0.6122], ["Al", 0.5616, 0.2422, 0.2763], ["O", 0.8236, 0.0423, 0.328], ["O", 0.6271, 0.8004, 0.3899], ["O", 0.0205, 0.9084, 0.8715], ["O", 0.5894, 0.4643, 0.8239], ["O", 0.1024, 0.0079, 0.3822], ["O", 0.9377, 0.6683, 0.2662], ["Nd", 0.4309, 0.0306, 0.6098], ["Al", 0.3441, 0.3631, 0.5736], ["O", 0.0789, 0.2802, 0.3517], ["O", 0.0819, 0.2942, 0.7157], ["Nd", 0.398, 0.2471, 0.4738], ["O", 0.3902, 0.4882, 0.8921], ["Nd", 0.4335, 0.6836, 0.5341], ["Al", 0.4775, 0.9256, 0.2899], ["O", 0.0842, 0.5114, 0.2972], ["O", 0.1052, 0.7825, 0.3375], ["Al", 0.7046, 0.8558, 0.4526], ["O", 0.6707, 0.9949, 0.466], ["O", 0.476, 0.9351, 0.3592], ["O", 0.3897, 0.9029, 0.5293], ["O", 0.3126, 0.9948, 0.8814], ["O", 0.7248, 0.3995, 0.2826], ["O", 0.1111, 0.1019, 0.7723], ["O", 0.0045, 0.0065, 0.5906], ["O", 0.6534, 0.2229, 0.6437], ["Nd", 0.3269, 0.7832, 0.7645], ["Nd", 0.1404, 0.745, 0.5225], ["Al", 0.0211, 0.659, 0.3898], ["Al", 0.4639, 0.3608, 0.3595], ["O", 0.7193, 0.9246, 0.7769], ["Al", 0.2046, 0.2794, 0.7545], ["O", 0.7347, 0.6982, 0.742], ["H", 0.7865, 0.3983, 0.2534], ["H", 0.4198, 0.254, 0.2039], ["H", 0.0614, 0.6127, 0.1832], ["H", 0.8017, 0.2657, 0.2071], ["H", 0.8332, 0.1072, 0.8742], ["H", 0.473, 0.487, 0.8797], ["H", 0.7891, 0.632, 0.9106], ["H", 0.7062, 0.2318, 0.8755]]}, "structure_after_r2scan": {"lattice_angstrom": [[10.97, 0.0, 0.0], [-5.485, 9.5, 0.0], [0.0, 0.0, 26.105]], "sites_fractional": [["W", 0.1615, 0.5993, 0.0455], ["S", 0.8268, 0.2656, 0.9842], ["S", 0.8266, 0.2648, 0.1041], ["W", 0.3268, 0.9321, 0.0454], ["S", 0.9957, 0.5999, 0.9855], ["S", 0.992, 0.5983, 0.1042], ["W", 0.1601, 0.0989, 0.0452], ["S", 0.8261, 0.7664, 0.9859], ["S", 0.8276, 0.7671, 0.106], ["W", 0.3275, 0.4333, 0.0455], ["S", 0.994, 0.0993, 0.9846], ["S", 0.994, 0.1002, 0.1052], ["W", 0.4941, 0.7659, 0.0458], ["S", 0.1621, 0.4336, 0.9849], ["S", 0.1598, 0.432, 0.1056], ["W", 0.4933, 0.2653, 0.0454], ["S", 0.1601, 0.9317, 0.9853], ["S", 0.1604, 0.9327, 0.1057], ["W", 0.6604, 0.5993, 0.0463], ["S", 0.3269, 0.2663, 0.985], ["S", 0.3267, 0.2654, 0.1055], ["W", 0.8271, 0.9332, 0.0454], ["S", 0.4954, 0.6002, 0.9862], ["S", 0.4935, 0.5992, 0.1063], ["W", 0.6599, 0.0988, 0.0447], ["S", 0.3276, 0.7658, 0.9851], ["S", 0.3271, 0.766, 0.1058], ["W", 0.8258, 0.4315, 0.0446], ["S", 0.4926, 0.0985, 0.985], ["S", 0.4939, 0.0988, 0.1054], ["W", 0.9935, 0.7667, 0.0454], ["S", 0.6582, 0.4322, 0.9855], ["S", 0.6606, 0.4313, 0.1057], ["W", 0.9943, 0.2665, 0.0447], ["S", 0.6599, 0.9316, 0.985], ["S", 0.6608, 0.9336, 0.1055], ["O", 0.7612, 0.2178, 0.7502], ["Al", 0.1487, 0.4929, 0.3578], ["O", 0.4482, 0.673, 0.8002], ["O", 0.0747, 0.0773, 0.2986], ["Al", 0.6955, 0.0775, 0.7935], ["O", 0.1261, 0.5951, 0.7231], ["Al", 0.6072, 0.7531, 0.7668], ["Al", 0.7276, 0.4664, 0.846], ["O", 0.4723, 0.1076, 0.4484], ["O", 0.3376, 0.2112, 0.5767], ["Al", 0.4487, 0.7758, 0.3935], ["Al", 0.0723, 0.3733, 0.5407], ["Al", 0.1076, 0.6966, 0.2789], ["Nd", 0.8065, 0.0568, 0.5831], ["O", 0.8918, 0.9714, 0.4482], ["O", 0.471, 0.4769, 0.5271], ["Nd", 0.9051, 0.9698, 0.7225], ["Al", 0.1583, 0.119, 0.5537], ["Nd", 0.7297, 0.591, 0.5301], ["O", 0.7694, 0.4356, 0.4757], ["Al", 0.0195, 0.4338, 0.2399], ["Al", 0.4591, 0.1074, 0.8428], ["O", 0.1154, 0.6117, 0.2142], ["O", 0.0799, 0.5545, 0.4045], ["O", 0.1832, 0.2951, 0.5379], ["Al", 0.7868, 0.5955, 0.3089], ["O", 0.8706, 0.5081, 0.805], ["O", 0.3065, 0.2907, 0.4049], ["O", 0.6704, 0.7666, 0.5099], ["O", 0.5491, 0.0946, 0.2639], ["O", 0.8482, 0.4523, 0.5677], ["O", 0.9611, 0.83, 0.6719], ["Al", 0.7156, 0.866, 0.3323], ["Al", 0.4927, 0.3576, 0.7775], ["Al", 0.0212, 0.908, 0.329], ["O", 0.0338, 0.7831, 0.4457], ["O", 0.8316, 0.7972, 0.3252], ["Nd", 0.9355, 0.6598, 0.7329], ["O", 0.1927, 0.3677, 0.8109], ["O", 0.3758, 0.3809, 0.7363], ["O", 0.4027, 0.7469, 0.4564], ["Al", 0.0438, 0.9521, 0.446], ["O", 0.175, 0.5591, 0.55], ["Nd", 0.5474, 0.5395, 0.6812], ["O", 0.1927, 0.9098, 0.5965], ["Al", 0.3093, 0.5415, 0.8376], ["O", 0.5251, 0.7364, 0.7035], ["Nd", 0.8755, 0.1769, 0.4164], ["O", 0.9336, 0.3004, 0.4947], ["O", 0.858, 0.3883, 0.2097], ["O", 0.5751, 0.4174, 0.4155], ["O", 0.5577, 0.8779, 0.5983], ["O", 0.3253, 0.3258, 0.3136], ["O", 0.8316, 0.5954, 0.8926], ["O", 0.4461, 0.9324, 0.6849], ["O", 0.1277, 0.8083, 0.7815], ["Al", 0.7348, 0.419, 0.4103], ["Al", 0.5346, 0.1238, 0.3857], ["Al", 0.7543, 0.4165, 0.6233], ["Al", 0.1866, 0.1998, 0.3538], ["O", 0.4863, 0.2194, 0.3424], ["Nd", 0.1179, 0.4679, 0.6531], ["O", 0.6174, 0.3858, 0.7296], ["O", 0.386, 0.5519, 0.2451], ["O", 0.585, 0.5163, 0.3143], ["O", 0.6481, 0.1666, 0.5377], ["O", 0.6352, 0.271, 0.8645], ["O", 0.0073, 0.2731, 0.2466], ["Al", 0.7066, 0.3007, 0.708], ["O", 0.8626, 0.4532, 0.6791], ["Al", 0.3852, 0.674, 0.2848], ["Al", 0.0183, 0.8688, 0.6094], ["Al", 0.4412, 0.4434, 0.2687], ["O", 0.7185, 0.2515, 0.3932], ["O", 0.1899, 0.607, 0.8358], ["O", 0.8439, 0.5688, 0.3727], ["Al", 0.797, 0.3299, 0.5192], ["Al", 0.5727, 0.8865, 0.6663], ["Al", 0.5365, 0.0314, 0.493], ["O", 0.349, 0.4861, 0.624], ["O", 0.5614, 0.8263, 0.2938], ["O", 0.7605, 0.9984, 0.6652], ["O", 0.3953, 0.194, 0.8051], ["O", 0.9729, 0.2892, 0.5961], ["Nd", 0.1784, 0.1177, 0.8512], ["Al", 0.9765, 0.166, 0.2971], ["Nd", 0.0897, 0.7663, 0.8659], ["O", 0.519, 0.0094, 0.8099], ["Nd", 0.0045, 0.4049, 0.7863], ["O", 0.944, 0.7509, 0.5581], ["O", 0.3118, 0.789, 0.277], ["O", 0.1671, 0.0504, 0.4939], ["O", 0.3369, 0.6238, 0.3519], ["O", 0.8289, 0.179, 0.8416], ["O", 0.4833, 0.3219, 0.2348], ["O", 0.6654, 0.5124, 0.6143], ["Al", 0.5647, 0.2526, 0.28], ["O", 0.8222, 0.0529, 0.3322], ["O", 0.6289, 0.8085, 0.3931], ["O", 0.0068, 0.9122, 0.8671], ["O", 0.5838, 0.4768, 0.8262], ["O", 0.1032, 0.0235, 0.3846], ["O", 0.9363, 0.671, 0.2676], ["Nd", 0.4351, 0.0398, 0.6097], ["Al", 0.3499, 0.3803, 0.5751], ["O", 0.0766, 0.2936, 0.3554], ["O", 0.0774, 0.3098, 0.7134], ["Nd", 0.4005, 0.2669, 0.4759], ["O", 0.3709, 0.4887, 0.89], ["Nd", 0.4378, 0.6975, 0.5366], ["Al", 0.4789, 0.9369, 0.2943], ["O", 0.0847, 0.5245, 0.3004], ["O", 0.1037, 0.7984, 0.339], ["Al", 0.7072, 0.8684, 0.4557], ["O", 0.6722, 0.0086, 0.4655], ["O", 0.4789, 0.9479, 0.3639], ["O", 0.3929, 0.9126, 0.5307], ["O", 0.3032, 0.9991, 0.8764], ["O", 0.7297, 0.4075, 0.2857], ["O", 0.1074, 0.1107, 0.7669], ["O", 0.0064, 0.0213, 0.5898], ["O", 0.6365, 0.2413, 0.6452], ["Nd", 0.3217, 0.7898, 0.7616], ["Nd", 0.1466, 0.763, 0.5237], ["Al", 0.0244, 0.6767, 0.3922], ["Al", 0.4639, 0.3725, 0.3621], ["O", 0.7165, 0.935, 0.777], ["Al", 0.1968, 0.2897, 0.7517], ["O", 0.7345, 0.711, 0.7432], ["H", 0.7874, 0.4124, 0.2545], ["H", 0.4226, 0.2626, 0.2078], ["H", 0.0657, 0.6234, 0.1858], ["H", 0.806, 0.2879, 0.2042], ["H", 0.8506, 0.1247, 0.8653], ["H", 0.4583, 0.4938, 0.8793], ["H", 0.7984, 0.6585, 0.9024], ["H", 0.705, 0.2423, 0.8712]]}, "definitions": "The barrier for holes is the channel's valence edge less the insulator's, and that for electrons is the insulator's conduction edge less the channel's. By our own rule, the glass's valence edge passes over one filled level for every 20 anions, which in oxides usually puts it 0.2 to 0.7 eV under the highest, and with nitrogen can put it further. Its conduction edge passes over up to as many empty levels that are spread over fewer than ten atoms.", "run_times": ["r²SCAN and HSE06 on the channel in our DFT code, 2 runs (3 to 12 atoms): 22 to 28 s each on 16 vCPUs (AMD EPYC, Intel Xeon).", "melt, quench and vibrations of the glass with PET-MAD, 6 runs (115 atoms): 969 to 2,540 s each on 4 vCPUs (AMD EPYC, Intel Xeon).", "r²SCAN relaxation of the glass in our DFT code, 6 runs (115 atoms): 91 to 423 s each on 16 vCPUs (AMD EPYC, Intel Xeon).", "levels of the glass in our DFT code, once with HSE06 and twice with dielectric-dependent PBE0, 6 runs (115 atoms): 174 to 506 s each on 16 vCPUs (AMD EPYC, Intel Xeon).", "melt and quench of the film with PET-MAD, 16 runs (137 atoms): 819 to 2,213 s each on 4 vCPUs (AMD EPYC, Intel Xeon).", "relaxation of the sheet on the film with PET-MAD and D3, 16 runs (173 atoms): 257 to 993 s each on 4 vCPUs (AMD EPYC, Intel Xeon).", "r²SCAN+rVV10 relaxation of the stack in our DFT code, 16 runs (173 atoms): 75 to 126 s each on 16 vCPUs (AMD EPYC, Intel Xeon)."]}